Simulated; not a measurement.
{"formula": "Cu2ScSe3", "space_group": "C2/m", "property": "plasma frequency and Fermi velocity", "method": {"name": "r²SCAN", "program": "The DFT code and BoltzTraP2 26.3.1", "known_error": "In our tests on 28 metals, its plasma frequencies missed the measured ones by 13% in the median and were mostly too high, most of all in the magnets Fe and FeSn, at 1.7 and 2.6 times the measured."}, "notes": ["BoltzTraP2 interpolated the bands from 1796 irreducible k-points. The sums over the Fermi surface are at 300 K, without spin–orbit coupling. The plasma frequency is Drude's, unscreened. All electrons are taken to have one mean free path λ, which isn't calculated. Correlations that make electrons heavier are left out."], "values": {"plasma_frequency_eV": 2.23, "rms_fermi_velocity_1e5_m_per_s": 2.87, "resistivity_times_mean_free_path_1e-16_ohm_m2": 29.4, "lowest_plasma_frequency_eV": 1.55, "highest_plasma_frequency_eV": 3.08, "resistivity_times_mean_free_path_along_best_axis_1e-16_ohm_m2": 15.6, "resistivity_times_mean_free_path_along_worst_axis_1e-16_ohm_m2": 58.2}, "structure": {"cell": {"a": 19.442, "b": 3.809, "c": 6.838, "beta": 96.58}, "sites": [["Cu", "4i", 0.0437, 0, 0.1684], ["Cu", "4i", 0.2918, 0, 0.5698], ["Sc", "4i", 0.3468, 0, 0.9661], ["Se", "4i", 0.0818, 0, 0.8412], ["Se", "4i", 0.2464, 0, 0.2267], ["Se", "4i", 0.4141, 0, 0.6439]], "relaxed_in": "r²SCAN", "starting_structure": "a calculated one from the Alexandria database"}, "ground_state": {"method": "r²SCAN", "program": "dft", "energy_above_hull_meV_per_atom": 48, "magnetic_order": "none"}, "notes_on_the_results": {"notes": ["The plasma frequency is 3.08 eV along b, 1.74 at 14° from the normal to the bc plane and 1.55 at 14° from c, with a root mean square of 2.23. On their own k-mesh, these sums have 0.48 states per eV and atom at the Fermi level.", "The resistivity times λ is 15.6 × 10⁻¹⁶ Ω m² along b, 48.4 at 17° from the normal to the bc plane and 58.2 at 17° from c, with a harmonic mean of 29.4."]}, "run_times": {"this_property": ["r²SCAN single point with band energies, 8 runs (12 atoms, 200 k-points): from 13 s (bands at 82 k-points) to 41 s (bands at 898 k-points) on 16 vCPUs (AMD EPYC), summing to 3.6 min.", "BoltzTraP2, band interpolation and Boltzmann transport, 4 runs (12 atoms, 6 bands): from 2 s (82 irreducible k-points) to 13 s (1,796 irreducible k-points) on 4 vCPUs (AMD EPYC), summing to 20 s.", "Together these used 59 vCPU-minutes."]}}